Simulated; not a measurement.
{"formula": "U2Ti3Si4", "space_group": "P2_1/c", "property": "plasma frequency and Fermi velocity", "method": {"name": "r²SCAN", "program": "The DFT code and BoltzTraP2 26.3.1", "known_error": "In our tests on 28 metals, its plasma frequencies missed the measured ones by 13% in the median and were mostly too high, most of all in the magnets Fe and FeSn, at 1.7 and 2.6 times the measured."}, "notes": ["BoltzTraP2 interpolated the bands from 490 irreducible k-points. The sums over the Fermi surface are at 300 K, without spin–orbit coupling. The plasma frequency is Drude's, unscreened. All electrons are taken to have one mean free path λ, which isn't calculated. Correlations that make electrons heavier are left out.", "In reality an actinide's 5f bands are much changed by spin–orbit coupling and by correlation, which are left out, so these figures are only a rough guide wherever those bands reach the Fermi level.", "These are the figures of the magnetic order that is given, and can change much with that order.", "The remaining notes are on the crystal's structure and ground state.", "A partly filled 5f shell has several states in r²SCAN, and a calculation can end in one that is up to 0.1 eV per atom above the lowest, with another gap and another ranking of the magnetic orders. In our tests, r²SCAN's volumes for metals with moments on uranium ran from 4% too small to 7% too large.", "DFT can miss strong correlation in the 5f bands of uranium, so the real states at the Fermi level may be quite different.", "r²SCAN can give a metal moments that are too large, or that the real one lacks, and can choose the wrong order."], "caution": "The crystal's structure or ground state is in some doubt; see the notes after the results.", "values": {"plasma_frequency_eV": 1.52, "rms_fermi_velocity_1e5_m_per_s": 1.4, "resistivity_times_mean_free_path_1e-16_ohm_m2": 32.2, "lowest_plasma_frequency_eV": 1.33, "highest_plasma_frequency_eV": 1.67, "resistivity_times_mean_free_path_along_best_axis_1e-16_ohm_m2": 28.6, "resistivity_times_mean_free_path_along_worst_axis_1e-16_ohm_m2": 40.9, "spin_polarisation_of_current_percent": 9}, "structure": {"cell": {"a": 6.994, "b": 6.964, "c": 6.937, "beta": 109.69}, "sites": [["U", "4e", 0.323, 0.1567, 0.4406], ["Ti", "2a", 0, 0, 0], ["Ti", "4e", 0.2469, 0.6737, 0.249], ["Si", "4e", 0.0089, 0.1305, 0.634], ["Si", "4e", 0.4139, 0.5412, 0.6238]], "relaxed_in": "r²SCAN", "starting_structure": "a calculated one from the Materials Project"}, "ground_state": {"method": "r²SCAN", "program": "dft", "energy_above_hull_meV_per_atom": 0, "magnetic_order": "ferrimagnetic", "kind_of_order_is_decided_in_this_method": false}, "notes_on_the_results": {"notes": ["The plasma frequency is 1.67 eV at 14° from [101], 1.55 at 14° from [10−1] and 1.33 along b, with a root mean square of 1.52.", "The resistivity times λ is 28.6 × 10⁻¹⁶ Ω m² at 7° from [101], 29.8 at 7° from [10−1] and 40.9 along b, with a harmonic mean of 32.2.", "The mean plasma frequency is 1.13 eV for the majority spin and 1.02 eV for the minority spin, which add in squares. In these sums the two spins have 0.42 and 0.38 states per eV and atom, with root-mean-square velocities of 1.43 and 1.36 × 10⁵ m/s. With one relaxation time, the current's spin polarisation is 9%, in favour of the majority spin.", "The remaining notes are on the crystal's structure and ground state.", "The ground state's moments on uranium are the spins alone, without the orbital moments that spin–orbit coupling brings. The real moments on uranium, and their order, may be quite different, and in many such metals they vanish.", "The magnetic order is undecided, since the lowest states are too close to rank with confidence.", "Against the structure on which the magnetic orders were first compared, the lowest one's relaxation shifts atoms by up to 0.06 Å."]}, "run_times": {"this_property": ["r²SCAN single point with band energies, 5 runs (18 atoms, 280 k-points, spin-polarised): from 7.8 min (bands at 75 k-points) to 10 min (bands at 320 k-points) on 16 vCPUs (AMD EPYC), summing to 45 min.", "BoltzTraP2, band interpolation and Boltzmann transport, 3 runs (18 atoms, 23 bands): from 4 s (75 irreducible k-points) to 4 s (490 irreducible k-points) on 4 vCPUs, summing to 12 s.", "Together these used 12 vCPU-hours."]}}